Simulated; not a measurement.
{"formula": "Rb2NaYbBr6", "space_group": "Fm-3m", "property": "electric field gradients and quadrupole couplings", "method": {"name": "r²SCAN+rVV10", "program": "dft", "known_error": "In our tests on 74 crystals, none a known magnet or with a U, 83 quadrupole couplings lay typically 10% from the measured ones, but small ones can be far off, and in four salts with nearly degenerate d orbitals Fe's Mössbauer splittings were mostly 1.6 to 3 times too large."}, "notes": ["The gradients are for atoms at rest. Vzz is the tensor's principal value of largest size. A coupling is the size of eQVzz/h, for the isotope's tabulated quadrupole moment Q (Stone, IAEA, INDC(NDS)-0833, 2021).", "Spin–orbit coupling is left out, which can move the gradients at and beside Yb. In our tests it moved some heavy elements' by next to nothing, and Bi's in Bi₂Se₃ by over half.", "The gradients are those of the magnetic state, whose order, uneven filling of the orbitals or slight distortion can give a site a gradient or an asymmetry that the structure's symmetry forbids. Where it makes a site's atoms differ, the largest is given. An NQR line leaves out the hyperfine field of that order, which would split it.", "The remaining notes are on the crystal's structure and ground state.", "r²SCAN binds trivalent Yb too weakly, by about 0.6 eV for each Yb atom beyond its usual error, and divalent YbCl₂ by 0.4, in our tests against measurement. It also puts Yb's filled 4f levels too high, which narrows the gap of a compound of divalent Yb or closes it.", "Beside the open 4f shell of trivalent Ce, Eu or Yb, the gap in r²SCAN+rVV10 usually opens at the 4f levels, and was 4 to 8 times too narrow in our tests on five oxides.", "r²SCAN+rVV10 can choose the wrong magnetic order, or give one to a crystal that really has none."], "caution": "The crystal's structure or ground state is in some doubt; see the notes after the results.", "structure": {"cell": {"a": 11.064}, "sites": [["Rb", "8c", 0.25, 0.25, 0.25], ["Na", "4a", 0, 0, 0], ["Yb", "4b", 0.5, 0.5, 0.5], ["Br", "24e", 0.2537, 0, 0]], "relaxed_in": "r²SCAN+rVV10", "starting_structure": "a guess, made by putting other elements into another crystal's structure, and relaxing or resizing it with learned potentials"}, "values": {"sites": {"Rb": {"Vzz_1e21_V_per_m2": -0.112, "asymmetry": 0.0, "isotope": "87Rb", "quadrupole_coupling_size_MHz": 0.361, "highest_NQR_line_MHz": 0.181}, "Na": {"Vzz_1e21_V_per_m2": 0.015, "asymmetry": 0.0, "isotope": "23Na", "quadrupole_coupling_size_MHz": 0.039, "highest_NQR_line_MHz": 0.019}, "Yb": {"Vzz_1e21_V_per_m2": null}, "Br": {"Vzz_1e21_V_per_m2": 8.77, "asymmetry": 0.24, "Vzz_axis": "along its bonds to Na and Yb", "isotope": "79Br", "quadrupole_coupling_size_MHz": 65.5, "highest_NQR_line_MHz": 33.0}}}, "ground_state": {"method": "r²SCAN+rVV10", "program": "dft", "energy_above_hull_meV_per_atom": 14, "magnetic_order": "antiferromagnetic"}, "notes_on_the_results": {"notes": ["In 10²¹ V/m², Vzz comes out as −1.19 (asymmetry 0.00) at Yb. That isn't given as a value, since the f shell may be partly filled, and this calculation can't be relied on for which of its orbitals are filled.", "By Löwdin's projections, Br's p orbital along the axis of Vzz holds 1.80 electrons, and the two across it 1.88 each on average. These counts move charge from anions to cations, so they compare only between sites with like neighbours, and to about 0.03 electron. In our tests an imbalance of under 0.2 electron followed the gradient poorly.", "The remaining notes are on the crystal's structure and ground state.", "A distortion to a lower symmetry strains the crystal by up to 1.1% and shifts atoms by up to 0.01 Å, which is averaged out in the structure that is given."]}, "run_times": {"this_property": ["r²SCAN+rVV10 single point with electric field gradients (20 atoms, 64 k-points, spin-polarised): 35 s on 16 vCPUs (Intel Xeon).", "r²SCAN+rVV10 single point (20 atoms, 64 k-points, spin-polarised): 47 s on 16 vCPUs (Intel Xeon).", "Together these used 22 vCPU-minutes."]}}